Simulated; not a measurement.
{"formula": "La2Co", "space_group": "R-3m", "property": "orbital make-up of the electronic states", "method": {"name": "r²SCAN, with Löwdin's projections of the states", "program": "our DFT code", "known_error": "In our tests on 61 crystals, our DFT code and VASP agreed within 0.05 eV on a centre and 1 point on a share nine times in ten, but another choice of orbitals often changes a share by 10 to 60% of itself, and typically moves a centre by 0.1 eV, or by 0.3 for an early metal's d and 0.7 for a metal's p."}, "notes": ["Our DFT code projects the states on free atoms' orbitals, made orthogonal by Löwdin's method, and our own script averages over energy, so counts and shares are approximate.", "A shell's centre is the mean energy of the middle 80% of its filled states, over all its element's atoms, and its marks are the means around their 10% and 90% points. Its count includes its share of the bonds, so a formally empty shell has one too.", "Energies are from the Fermi level, and states are counted down to −12 eV, or −17 for La 5d. A shell may have gaps between its marks, so its centre is a mean and needn't be a level. Weight in a distant band can pull a mark far out, and the centre too.", "Densities of states are of both spins, and are converged to about 5%, except beside narrow peaks and in dips. Those at the Fermi level are averaged over about 0.1 eV, so beside a steep edge they take in its tail.", "The rest of the states lies in shells that aren't named, such as most elements' outer s, or in no orbital, as between the atoms. Most metals' empty p shells aren't projected on, so their neighbours' counts and shares take in part of that weight.", "The d shell of La is wide enough to take in part of the neighbours' states, so its weight in the filled states and at the Fermi level can be too high.", "The f shell of La is empty in the free atom, so its count is mixed in from other states, and its weight in the filled states and at the Fermi level depends much on the projection.", "The remaining notes are on the crystal's structure and ground state.", "r²SCAN puts the magnetic metals Cr, Fe and Co too low in energy beside many of their compounds, so one that has been made can seem unstable, most of all where that element is among its competing phases."], "structure": {"cell": {"a": 4.109, "c": 18.12}, "sites": [["La", "6c", 0, 0, 0.2543], ["Co", "3a", 0, 0, 0]], "relaxed_in": "r²SCAN", "starting_structure": "a calculated one from the Alexandria database"}, "values": {"filled_shells": {"La 5d": {"electrons_per_atom": 2.3, "centre_eV": -1.57, "lower_mark_eV": -2.5, "upper_mark_eV": -0.3}, "La 4f": {"electrons_per_atom": 0.2, "centre_eV": -1.35, "lower_mark_eV": -2.2, "upper_mark_eV": -0.2}, "Co 3d": {"electrons_per_atom": 8.0, "centre_eV": -1.57, "lower_mark_eV": -2.2, "upper_mark_eV": -1.2}}, "states_at_the_fermi_level_per_eV_per_atom": 1.08, "mean_states_per_eV_per_atom_in_ranges_from_the_fermi_level": {"−1.5 to 0 eV": 1.37, "−0.3 to 0 eV": 0.88, "0 to 0.3 eV": 1.01, "0 to 1.5 eV": 1.39}, "shares_at_the_fermi_level_percent": {"La 5d": 69, "Co 3d": 8, "La 4f": 6, "the rest": 17}, "states_at_the_fermi_level_per_eV_per_atom_of_its_element": {"La 5d": 1.13, "La 4f": 0.097, "Co 3d": 0.26}}, "ground_state": {"method": "r²SCAN", "program": "our DFT code", "energy_above_hull_meV_per_atom": 95, "magnetic_order": "none"}, "notes_on_the_results": {"notes": ["Within 1.5 eV of the Fermi level the density of states, per eV and atom and averaged over about 0.1 eV, is highest (3.65) at −1.30 eV. It stays above half of that from −2.28 to −1.12 eV, which reaches beyond those 1.5 eV. Within 1.5 eV of the Fermi level it is lowest (0.49) at −0.45 eV.", "The remaining notes are on the crystal's structure and ground state.", "Another structure of this formula, one from Alexandria in space group Pnma, lies 65 meV per atom below the crystal."]}, "run_times": {"this_property": ["Our DFT code, r²SCAN single point with density of states (3 atoms, 10×10×10 k-mesh, 19×19×19 k-mesh for the density of states): 67 s on 4 vCPUs (Intel Xeon)."]}}